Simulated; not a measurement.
{"property": "capture of carriers at a defect's level", "host": "Hf₀.₅Zr₀.₅O₂ in hafnia's polar orthorhombic form, with Hf and Zr in alternate (001) planes", "formula": "HfZrO4", "space_group": "Pc", "defect": "C on a site of O next to La on a site of Hf", "symbol": "C_O–La_Hf", "level": "(0/-1)", "series": ["Capture at the levels of C_O–La_Hf in Hf₀.₅Zr₀.₅O₂ in hafnia's polar orthorhombic form, with Hf and Zr in alternate (001) planes", "Capture at the (0/-1) level of C_O in Hf₀.₅Zr₀.₅O₂ in hafnia's polar orthorhombic form, with Hf and Zr in alternate (001) planes, alone and with a neighbouring defect", "Capture at the (0/-1) level of La_Hf in Hf₀.₅Zr₀.₅O₂ in hafnia's polar orthorhombic form, with Hf and Zr in alternate (001) planes, alone and with a neighbouring defect"], "method": "Every value is calculated by DFT, and not measured, in our plane-wave PAW DFT code. Each is under its method's name: the screened hybrid HSE06; DD-r²SCAN, which is r²SCAN with a share of 1/ε∞ = 0.205 of unscreened exact exchange; the middle-range hybrid HISS; or plain r²SCAN, whose gap is too narrow. The cell has 144 sites, on r²SCAN's lattice, with one mean-value k-point and smooth cutoffs centred on 510 eV (HSE06 and HISS) and 540 eV (DD-r²SCAN and r²SCAN). Each charge's start came from a search of many sites, shapes and spins in r²SCAN and HSE06, on an earlier build. HSE06 relaxed those starts. To find two states that a downhill path joins, one charge's structure is then given the other charge and relaxed. Each method relaxed both states at those spins, and followed each along the line through the minima, with closed shells kept unpolarised. Lower electronic states were searched for at both minima's structures, and not at the other points. The points take a looser SCF tolerance than the default, which moved a test's energy by under 0.2 meV. Where the carrier leaves its orbital on the defect, the difference of the two curves is extended as a straight line. Levels have Kumagai and Oba's correction (Phys. Rev. B 89, 195205), and count from that method's own band edges. The ions beyond the cell are added, as a second vibration that a point charge displaces, to the relaxation energies, Huang–Rhys factors, light, barriers and cross-sections. Cross-sections follow Alkauskas, Yan and Van de Walle (Phys. Rev. B 90, 075202), on each method's anharmonic curves. All take HSE06's electron–phonon coupling with the bands within 26 meV of the edge, uncorrected for the cell's charge, and a point charge's Sommerfeld factor at HSE06's harmonic mean mass. That analysis is by our own code. There is no spin–orbit coupling, dispersion term, vibrational entropy or narrowing of the gap by vibrations.", "lab_check": {"result": "This kind missed most of the marks that were set before it was compared with measurements. Only its levels passed. The figures are HSE06's, mostly for Si, Ge and GaN, and no gate oxide or silicon nitride was checked.", "levels": "Passed in HSE06 and DD-r²SCAN, and missed in the other two. 55 of 57 were found, and missed by 0.13 eV on average (10% of the gap), and by up to 0.67. DD-r²SCAN's missed by 0.13, HISS's by 0.18 and r²SCAN's by 0.28. Differences within a host missed by 0.14 eV, which is 90% of their mean size, though those over 0.2 eV had the right sign in 93% of pairs. The only three in oxides (Ga₂O₃ and ZnO) were all about 0.4 eV too shallow (34 to 71% of their depth). HSE06's gaps of GaN and AlN are 8% too narrow, and the other hybrids' 5 to 16% too wide. Oxides' gaps may be further off.", "relaxation_energies": "Missed. 20 were too large by 0.17 eV on average (53% of the measured mean), as an offset and not a factor, and the other hybrids' were larger still. In GaN about 0.07 eV of that comes from how the measured ones are defined. Changes within a host were good to 28%, and those over 0.1 eV had the right sign in 96% of pairs. Ten phonon energies were 37% too low, largely as they leave out the ions beyond the cell.", "light": "Missed. All 16 energies were too low, by 0.45 eV on average (17%; DD-r²SCAN's missed by 12% and HISS's by 11%) and by up to 1.3 in ZnO, though changes over 0.2 eV within a host all had the right sign. Ten widths in GaN were within 11% on average, but their order was unreliable.", "cross_sections": "Missed badly. 30 of 44 got a value. The 16 that release under three times their relaxation energy were off by a median factor of 10, and by up to 10⁵. The other 14 were off by a median factor of about 6,000, and by up to 10¹⁰ or more, nearly all too low, as were all 7 at attractive centres.", "barriers": "Missed. The cross-sections' own had a value for only 11, which missed by 0.02 eV on average, or as much as their size. Of the 16 classical barriers on the curves, 8 were under 0.1 eV, and the rest were 0.12 to 2.3 eV. So a high barrier or a small cross-section here doesn't show that the real capture is slow."}, "known_error": "A random sample, of 69 levels of 25 defects, was repeated in HSE06 in a cell about twice as large, at one k-point. In gaps over 2 eV the levels moved by 0.3% of the gap on average, the relaxation energies by 1.5% of their mean and the barriers by 5% of theirs. In narrower gaps those were 1.3%, 7% and 27%, the last mostly in a few cases. Cross-sections typically moved under twofold, but at worst by over 10⁵ (in Ge). By the later, fuller set of those repeats, about one in nine distances between the minima, and one in seven Huang–Rhys factors, moved by 10% or more. Searching 26 crossings in all coordinates changed their barriers by about 20% of their mean, and lowered 5 by over 0.1 eV. In a small cell, VASP's HSE06 repeated 172 sums of the two relaxation energies to 0.3% of their mean in the wider gaps, and to 0.5% in the narrower. In one more it ended in another electronic state, and was 55% higher. A barrier that rests on an extended curve is rough. Searching 61 defects again, with three times the random moves, found a lower state at 7 of their 183 stable charges (4%).", "definitions": "Q is the mass-weighted distance along the straight line from the higher charge's minimum (x = 0) to the lower's (x = 1). A charge's relaxation energy is its energy at the other's structure above its own minimum. Its phonon energy is from the cell's curvature along Q about that minimum, and its Huang–Rhys factor counts the phonons in its relaxation. A barrier on the curves is the least classical energy at which the two states meet, with the carrier at its band's edge. Tunnelling or a crossing off the line can make a real activation energy far lower, and a repulsive centre's field adds to it. Marcus's is (released − λ)²/4λ, for the mean relaxation energy λ, where the two are within twofold. A capture is inverted if it releases more than the final charge's relaxation energy. Light's energies are vertical ones, between the level and that band's edge. They're given where they lie in the gap and both charges keep the carrier on the defect, and don't show that it glows. A width is at half height, for a Gaussian. It takes one vibration along the line for all those in the cell, and so is narrower than they would give wherever soft and stiff ones both take part. A cross-section is for direct capture by many phonons alone, into one final structure, and is the coefficient over √(3kT/m), with the density-of-states mass. It leaves out capture through excited or hydrogen-like states, other vibrations, Auger capture and light, so a real one can be far larger. The carrier is taken to be in its band, though many oxides trap holes by themselves. A host's atom between the sites, with an empty site beside it, has sometimes just swung aside by about 1 Å, with its bonds whole. A small v is a vacancy.", "notes_with_values_in_HSE06_unless_they_name_another_method": ["In this host HSE06 traps a hole with no defect, about 0.35 eV from its band's edge. So a defect binds one only by as much as its level is deeper than that.", "Some of these results are doubtful; see the notes after them."], "band_gap_eV": {"HSE06": 5.62, "DD-r²SCAN": 6.33, "HISS": 6.49, "r²SCAN": 4.47}, "level_above_valence_band_eV": {"HSE06": 3.22, "DD-r²SCAN": 3.64, "HISS": 3.89, "r²SCAN": 2.45}, "distance_between_the_minima_u½Å": {"HSE06": 2.45, "DD-r²SCAN": 2.49, "HISS": 2.51, "r²SCAN": 2.41}, "longest_move_of_an_atom_Å": {"HSE06": 0.17, "DD-r²SCAN": 0.18, "HISS": 0.19, "r²SCAN": 0.17}, "part_of_each_relaxation_energy_from_ions_beyond_the_cell_eV": 0.29, "states": [{"charge": 0, "net_spin_μB": 1, "structure_in_HSE06": "One C lies 0.88 Å from a 4-fold site of O, with 1 O at 1.40 Å, 2 Zr at 2.15 to 2.59 Å, 1 Hf at 2.17 Å and 1 La at 2.58 Å. One La lies on a 7-fold site of Hf, with 7 O at 2.29 to 2.79 Å and 1 C at 2.58 Å. Those two atoms are 2.58 Å apart. Of the host's other atoms, these have drawn together: Zr–O from 3.23 to 2.58 Å.", "relaxation_energy_eV": {"HSE06": 1.11, "DD-r²SCAN": 1.14, "HISS": 1.2, "r²SCAN": 1.03}, "phonon_energy_meV": {"HSE06": 35, "DD-r²SCAN": 35, "HISS": 36, "r²SCAN": 34}, "Huang_Rhys_factor": {"HSE06": 27.0, "DD-r²SCAN": 28.0, "HISS": 29.0, "r²SCAN": 26.0}}, {"charge": -1, "net_spin_μB": 0, "structure_in_HSE06": "One C lies 0.73 Å from a 4-fold site of O, with 1 O at 1.53 Å, 1 Hf at 2.12 Å, 2 Zr at 2.12 to 2.36 Å and 1 La at 2.47 Å. One La lies on a 7-fold site of Hf, with 7 O at 2.30 to 2.80 Å and 1 C at 2.47 Å. Those two atoms are 2.47 Å apart.", "relaxation_energy_eV": {"HSE06": 1.07, "DD-r²SCAN": 1.1, "HISS": 1.16, "r²SCAN": 0.99}, "phonon_energy_meV": {"HSE06": 33, "DD-r²SCAN": 34, "HISS": 35, "r²SCAN": 32}, "Huang_Rhys_factor": {"HSE06": 27.0, "DD-r²SCAN": 28.0, "HISS": 29.0, "r²SCAN": 25.0}}], "electron_capture": {"reaction": "C_O–La_Hf(0) + e⁻ → C_O–La_Hf(-1)", "centre": "neutral", "energy_released_eV": {"HSE06": 2.4, "DD-r²SCAN": 2.69, "HISS": 2.61, "r²SCAN": 2.02}, "Marcus's_barrier_eV": {"HSE06": 0.39, "DD-r²SCAN": 0.55, "HISS": 0.43, "r²SCAN": 0.25}, "emitted_light_eV": {"HSE06": 1.33, "DD-r²SCAN": 1.59, "HISS": 1.45, "r²SCAN": 1.03}, "its_width_at_0_K_eV": {"HSE06": 0.51, "DD-r²SCAN": 0.52, "HISS": 0.53, "r²SCAN": 0.49}, "absorbed_light_that_frees_the_carrier_eV": {"HSE06": 3.51, "DD-r²SCAN": 3.83, "HISS": 3.81, "r²SCAN": 3.05}, "direct_multiphonon_cross_section_at_300_K_cm²": {"HSE06": 7.7e-20, "DD-r²SCAN": 1.9e-21, "HISS": 3e-20, "r²SCAN": 2.5e-18}, "its_range_among_the_hybrids_in_decades": 1.6, "in_HSE06": {"coupling_eV_per_u½Å": 0.013, "coupling_taken_at": "C_O–La_Hf(-1)", "Sommerfeld_factor_at_300_K": 1.0, "coefficient_at_300_K_cm³_per_s": 6.7e-13, "cross_section_cm²": {"150 K": 2e-20, "450 K": 3.5e-19}, "its_activation_energy_near_300_K_eV": 0.08}}, "hole_capture": {"reaction": "C_O–La_Hf(-1) + h⁺ → C_O–La_Hf(0)", "centre": "attractive", "energy_released_eV": {"HSE06": 3.22, "DD-r²SCAN": 3.64, "HISS": 3.89, "r²SCAN": 2.45}, "Marcus's_barrier_eV": {"HSE06": 1.04, "DD-r²SCAN": 1.42, "HISS": 1.55, "r²SCAN": 0.51}, "emitted_light_eV": {"HSE06": 2.11, "DD-r²SCAN": 2.5, "HISS": 2.69, "r²SCAN": 1.41}, "its_width_at_0_K_eV": {"HSE06": 0.53, "DD-r²SCAN": 0.54, "HISS": 0.55, "r²SCAN": 0.51}, "absorbed_light_that_frees_the_carrier_eV": {"HSE06": 4.29, "DD-r²SCAN": 4.74, "HISS": 5.05, "r²SCAN": 3.43}, "doubts_on_the_cross_section": "An attractive centre often captures much faster through its hydrogen-like states.", "direct_multiphonon_cross_section_at_300_K_cm²": {"HSE06": "under 1e-24", "DD-r²SCAN": "under 1e-24", "HISS": "under 1e-24", "r²SCAN": 9.2e-21}, "in_HSE06": {"coupling_eV_per_u½Å": 0.0022, "coupling_taken_at": "C_O–La_Hf(0)", "Sommerfeld_factor_at_300_K": 9.0}}, "agreement_between_methods": {"the_level_lies": {"in the gap's upper half": "HSE06, DD-r²SCAN, HISS and r²SCAN"}, "the_lower_barrier_on_the_curves_is": {"the electron's": "HSE06, DD-r²SCAN, HISS and r²SCAN"}, "the_electron's_capture_is": {"inverted": "HSE06, DD-r²SCAN, HISS and r²SCAN"}, "the_hole's_capture_is": {"inverted": "HSE06, DD-r²SCAN, HISS and r²SCAN"}, "range_of_λ_among_the_hybrids_as_percent_of_its_mean": 8}, "atoms_in_HSE06": {"orbital_that_takes_the_carrier": "By Löwdin's projections at x = 0.5 and one k-point, which can make like atoms differ, it has 45% on C1 (mostly p), 11% on Zr2 (mostly d), 10% on O1 (mostly p), 6% on Hf1 (mostly d) and 5% on La1 (mostly d), and 2% on the half of the atoms that is furthest from the defect.", "bonds_and_near_distances_that_change_most_Å_from_0_to_-1": ["Zr2–C1 2.591 → 2.364", "Zr1–O11 2.582 → 2.780", "O1–C1 1.396 → 1.535", "C1–La1 2.578 → 2.470", "Zr2–O10 2.111 → 2.212", "Zr3–O1 2.308 → 2.235"], "columns": "atom | place at x = 0, in Å from the defect's middle | move to x = 1, in Å | moments at x = 0 and 1, in μB | Bader charges likewise", "nearest_atoms": ["C1 | -0.68 -0.89 0.64 | -0.05 0.17 -0.01 | 0.46 0.00 | -0.53 -1.01", "La1 | 0.68 0.89 -0.64 | -0.02 0.00 0.01 | 0.04 0.00 | 2.17 2.14", "O1 | -1.19 -2.13 1.04 | -0.09 0.04 0.04 | 0.14 0.00 | -1.28 -1.24", "Hf1 | -1.98 -1.43 -1.01 | 0.06 0.00 0.03 | 0.05 0.00 | 2.65 2.63", "O2 | -0.11 2.77 -1.68 | 0.00 0.01 0.00 | 0.00 0.00 | -1.35 -1.35", "O3 | 1.47 1.96 1.31 | -0.01 0.00 0.02 | 0.00 0.00 | -1.34 -1.34", "O4 | 1.97 -0.54 -2.12 | 0.00 -0.01 -0.01 | 0.00 0.00 | -1.39 -1.39", "O5 | 2.26 -0.47 0.61 | -0.01 0.01 -0.01 | 0.01 0.00 | -1.37 -1.37", "O6 | -0.88 -0.17 -2.19 | 0.02 0.00 -0.03 | 0.01 0.00 | -1.37 -1.37", "O7 | 2.62 2.03 -1.64 | 0.00 0.00 -0.01 | 0.00 0.00 | -1.36 -1.36", "O8 | -0.70 -0.04 3.03 | -0.01 0.02 0.08 | 0.04 0.00 | -1.38 -1.38", "Zr2 | -2.17 0.91 1.75 | 0.04 -0.08 -0.04 | 0.10 0.00 | 2.68 2.63", "O9 | -3.22 -0.42 0.40 | -0.07 -0.04 -0.01 | 0.01 0.00 | -1.38 -1.38", "Zr3 | -2.16 -4.11 1.72 | 0.01 0.07 0.00 | 0.01 0.00 | 2.74 2.73", "O10 | -2.68 1.96 3.51 | 0.01 -0.01 0.03 | 0.01 0.00 | -1.38 -1.38", "O11 | 2.49 -3.00 3.39 | 0.03 -0.04 0.04 | 0.00 0.00 | -1.41 -1.40"]}, "curves_in_HSE06": {"columns": "x | Q in u½Å | the cell's energy in eV above its own minimum, of C_O–La_Hf(0) | of C_O–La_Hf(-1). Brackets mark a point that the curve leaves out, as one charge's electrons are changing their state there or before it, and a dash one that wasn't obtained.", "points": ["-1.63 | -4.00 | 2.616 | (5.152)", "-1.22 | -2.99 | 1.415 | 3.756", "-0.82 | -2.00 | 0.612 | 2.540", "-0.41 | -0.99 | 0.147 | 1.532", "0.00 | 0.00 | 0.000 | 0.781", "0.25 | 0.61 | 0.053 | 0.442", "0.50 | 1.23 | 0.210 | 0.197", "0.75 | 1.84 | 0.468 | 0.050", "1.00 | 2.45 | 0.824 | 0.000", "1.42 | 3.48 | 1.635 | 0.144", "1.86 | 4.55 | 2.749 | 0.608", "2.29 | 5.61 | 4.116 | 1.412", "2.73 | 6.70 | (5.698) | 2.615"]}, "host_crystal": {"primitive_cell_Å": ["0.0000 5.0511 0.0000", "-0.0077 0.0000 5.0781", "5.2654 0.0000 -0.0080"], "supercell_matrix": [[-2, 1, -1], [1, -2, -1], [-1, -2, 1]], "nearest_image_Å": 12.5, "means_over_directions_in_r²SCAN": {"optical_permittivity": 4.88, "static_permittivity": 23.6, "mean_longitudinal_optical_phonon_meV": 83}, "masses_of_one_band_and_valley_in_HSE06": {"electron": {"density_of_states": 1.8, "harmonic_mean": 1.8}, "hole": {"density_of_states": 2.5, "harmonic_mean": 1.7}}}, "notes_on_the_results": {"notes_with_values_in_HSE06_unless_they_name_another_method": ["C_O–La_Hf(0) is never the lowest charge (a negative U), by at least 0.01 eV: +1 and -1 are equal at 3.23 eV from the valence band's edge."]}, "run_times": ["HSE06 relaxation and search for lower electronic states in our DFT code, 3 runs (144 atoms): 31 to 43 s each on one H100.", "HSE06 in our DFT code: both charges' relaxations, the points of both curves, and the searches for lower electronic states (144 atoms): 227 s on one H100.", "HSE06 relaxation of the perfect supercell, and band edges in the primitive cell, in our DFT code (144 atoms): 24 s on one H200.", "HSE06 electron–phonon couplings with the band edges in our DFT code (144 atoms): 157 s on one H100.", "DD-r²SCAN in our DFT code: both charges' relaxations, the points of both curves, and the searches for lower electronic states (144 atoms): 284 s on one H100.", "DD-r²SCAN relaxation of the perfect supercell, and band edges in the primitive cell, in our DFT code (144 atoms): 24 s on one H200.", "HISS in our DFT code: both charges' relaxations, the points of both curves, and the searches for lower electronic states (144 atoms): 385 s on one H100.", "HISS relaxation of the perfect supercell, and band edges in the primitive cell, in our DFT code (144 atoms): 34 s on one H200.", "r²SCAN in our DFT code: both charges' relaxations, the points of both curves, and the searches for lower electronic states (144 atoms): 1,324 s on 32 vCPUs (AMD EPYC 9755).", "r²SCAN relaxation of the perfect supercell, and band edges in the primitive cell, in our DFT code (144 atoms): 17 s on 32 vCPUs (AMD EPYC)."]}